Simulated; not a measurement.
{"material": "amorphous Ta₆₁Ti₃₉ oxide", "family": "amorphous high-κ oxides", "design": {"base": "Ta", "second": "Ti", "second_percent": 39, "third": null, "third_percent": 0, "fourth": null, "fourth_percent": 0, "nitrogen": 0}, "nominal_atomic_percent": {"O": 69.74, "Ta": 18.46, "Ti": 11.8}, "method": "The learned potential PET-MAD-S 1.6 cooled 6 melts of about 98 atoms (starting temperature 3900 to 4400 K) at 86 to 97 K/ps, with its pressure corrected to DFT's, to 45% of their starting temperature, and then to 300 K in a few ps. r²SCAN+rVV10 then relaxed each glass's atoms and volume at 0 K. Springs kept the hot anions from pairing. So fast a quench leaves more disorder than a real glass has, and the composition may really crystallise or unmix. VASP then calculated the cells in r²SCAN+rVV10 at one k-point, without spin. A cell counts as relaxed if no force is over 0.15 eV/Å. A learned potential proposes how the ions follow a strain or a field, and directions in which it slides are pinned. That can leave one cell's modulus a fifth too high. The moduli are Voigt's averages, an upper bound. Neighbours are counted within 1.32 times the cation's usual distance to its three nearest anions, and their means are over the cations. The mean bond length averages each kind of bond's median. The formation energy is from the elements' crystals and molecules, whose runs had their own cutoff and k-meshes, with no correction. The electrons' responses are plain r²SCAN's. The spectrum is of independent electrons on a finer mesh, with the empty bands raised by HSE06's shift. Tauc's line is fitted where α is 30,000 to 200,000 per cm, and no gap is given where it ends well below the cells' lowest transitions. The index is at 633 nm, from ε∞ in a finite field, with that spectrum's dispersion.", "check_against_measurements": {"summary": "Against measurements on dense films and bulk glasses of oxides and oxynitrides, this method's mean error, and its root-mean-square error in a change, were: density 1% low and 5% (45 cases); Young's modulus 18% low and 21% (29 cases); index 1% high and 3% (34 cases); dielectric constant κ 3% low and 37% (76 cases); Tauc gap 13% low and 23% (31 cases, and 1 with no value). Over amorphous materials of all sorts, they were 1% high and 2% for 50 bond lengths, and 1% high and 13% for 53 coordination numbers. No formation energy or thermal conductivity was compared.", "properties": {"density": {"bar": "met", "least_change_taken_as_resolved": "12%"}, "Young's modulus": {"bar": "missed, with an error in a change of 21% (23% among films), against a bar of 11% and 64% for predicting no change", "least_change_taken_as_resolved": "26%"}, "refractive index": {"bar": "missed, with an error in a change of 4.1% among films, against a bar of 3.5% and 19% for predicting no change", "least_change_taken_as_resolved": "7%"}, "dielectric constant κ": {"bar": "missed, with an error in a change of 37% (45% among films), against a bar of 15% and 90% for predicting no change", "least_change_taken_as_resolved": "57%"}, "Tauc gap": {"bar": "missed, with an error in a change of 23%, against a bar of 9% and 39% for predicting no change", "least_change_taken_as_resolved": "26%"}, "mean bond length": {"bar": "missed, with an error in a change of 2.7% among films, against a bar of 2% and 22% for predicting no change", "least_change_taken_as_resolved": "4%"}, "mean coordination number": {"bar": "missed, with an error in a change of 13% (15% among films), against a bar of 10% and 69% for predicting no change", "least_change_taken_as_resolved": "17%"}}}, "density_g_per_cm3": {"mean": 6.456, "standard_error": 0.123, "cells": 6}, "youngs_modulus_gpa": {"mean": 101.984, "standard_error": 9.049, "cells": 6}, "refractive_index": {"mean": 2.204, "standard_error": 0.035, "cells": 4}, "static_dielectric_constant": {"mean": 22.043, "standard_error": 1.572, "cells": 4}, "tauc_gap_ev": {"mean": 4.297, "standard_error": 0.051, "cells": 4}, "mean_coordination": {"mean": 5.633, "standard_error": 0.116, "cells": 6}, "mean_bond_length_angstrom": {"mean": 1.952, "standard_error": 0.017, "cells": 6}, "formation_energy_ev_per_atom": {"mean": -3.114, "standard_error": 0.008, "cells": 6}, "reuss_lower_bound_on_youngs_modulus_gpa": 87.689, "neighbours": {"O": {"Ta": {"number": 1.547, "median_distance_angstrom": 1.972}, "Ti": {"number": 0.897, "median_distance_angstrom": 1.917}}, "Ta": {"O": {"number": 5.843, "median_distance_angstrom": 1.972}}, "Ti": {"O": {"number": 5.304, "median_distance_angstrom": 1.917}}}, "spectrum": {"note": "Near and below the gap it includes the defect states that so fast a quench leaves.", "photon_energy_ev": [3.3, 3.8, 4.3, 4.8, 5.3, 5.8, 6.3, 6.8, 7.3], "epsilon_2": [0.0, 0.0, 0.068, 0.846, 3.022, 4.9, 5.658, 5.803, 5.595]}, "notes_on_the_results": {"remarks": ["HSE06's highest filled and lowest empty levels at Γ, which may be a defect's, lie 4.29, 4.47, 4.16, 4.10 eV apart in the cells. It puts the six levels on each side of the gap 1.17 eV further apart, on average, than r²SCAN does.", "Tauc's line is fitted to the cells' mean r²SCAN spectrum of independent electrons, raised by that much, where α is 30,000 to 200,000 cm⁻¹. α first reaches 10,000 cm⁻¹ at 4.45 eV and 100,000 cm⁻¹ at 4.90 eV.", "The cells' own indices are 2.204, 2.113, 2.284, 2.212, and those cells' mean density is 6.397 g/cm³."]}, "run_times": ["melt and quench on the learned potential PET-MAD-S 1.6, 6 runs (96 to 99 atoms): 4,000 to 5,630 s each on 4 vCPUs (Intel Xeon).", "r²SCAN+rVV10 relaxation in VASP, 6 runs (96 to 99 atoms): 530 to 2,783 s each on 16 vCPUs (AMD EPYC).", "r²SCAN response to a field in VASP, 4 runs (96 to 99 atoms): 1,227 to 3,271 s each on 16 vCPUs (AMD EPYC, Intel Xeon).", "r²SCAN+rVV10 force constants in VASP, 4 runs (96 to 99 atoms): 537 to 1,037 s each on 16 vCPUs (AMD EPYC, Intel Xeon).", "r²SCAN+rVV10 elastic constants in VASP, 6 runs (96 to 99 atoms): 949 to 2,565 s each on 16 vCPUs (AMD EPYC, Intel Xeon).", "HSE06 levels in VASP, 4 runs (96 to 99 atoms): 167 to 319 s each on 16 vCPUs (AMD EPYC, Intel Xeon).", "r²SCAN optical spectrum in VASP, 4 runs (96 to 99 atoms): 549 to 1,067 s each on 16 vCPUs (AMD EPYC)."]}